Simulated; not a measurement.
{"subject": "Segregation of S in place of Si to the coincidence interface of Si-terminated NiSi2(111) with O-terminated α-quartz SiO2(0001)", "series": ["Guests in place of Si at the coincidence interface of Si-terminated NiSi2(111) with O-terminated α-quartz SiO2(0001), in which the guest changes", "S in place of Si at the interfaces of NiSi2 (fluorite), in which the other material or the faces that meet changes"], "method": "Plane-wave PAW r²SCAN, at a cutoff of 540 eV, with no spin–orbit coupling, zero-point energy or entropy. The periodic cell has 179 sites and one guest for every 0.88 nm² of the interface, 10.1 Å from its images. Its size is fixed, and its second interface, whose atoms are held, is 16.6 Å away across the NiSi2. The learned potential PET-MAD proposed forms at the interface from 77 starts. r²SCAN relaxed 6 of those forms, mostly the likeliest to be lowest. The perfect crystal, in a cell of 96 sites, was searched likewise. Throughout, the perfect crystal included, the guest replaces one Si atom. It may prefer another sort of site, which isn't compared here. A guest beside a vacancy wasn't tried, and a large one may lie lower there. Nor was it tried on the sites of the SiO2 or inside that, where it may lie lower. Relaxations ran to 0.015 eV/Å, looser than the program's default, on 4 k-points with a Gaussian smearing of 0.25 eV. Each energy is a single point on 24 k-points, at a smearing of 0.15 eV, with a search for lower electronic states, extrapolated to no smearing. In those the program solves a few k-points and interpolates to the rest, which isn't its default, and the search's trials take a coarser mesh. The other cells' meshes are about as dense. The other methods are such single points on r²SCAN's lowest structures, scaled to their own volume of NiSi2: PBEsol (510 eV, lengths × 1.0007) and RPBE (510 eV, lengths × 1.0174). Neighbours are an element's atoms up to 1.25 times as far as its nearest. A segregation energy is a form's energy less that of the guest's lowest form in the perfect crystal, so a negative one means that the interface binds it. Whether the guest would dissolve or precipitate isn't tested.", "known_errors": "In our tests on 6 cases at interfaces, twice the area moved the lowest segregation energy by 0.04 eV on average (8% of the mean size, and at most 0.11 eV), and the change in the work of separation by 0.07 eV on average (8% of the mean size, and at most 0.18 eV). Harder searches on other potentials found a form over 0.05 eV lower, in the bulk or at the interface, in none of 20 random cases, and on the faces in 4 of 20. None of those tests had a compound wire or SiO2. ", "lab_check": "Too few measurements could be compared to pass or fail our segregation energies at interfaces. Against the only one, a loosely measured enthalpy at Al's interface with Al₂O₃, r²SCAN bound the guest too weakly, by 57% of the measured size.", "clean_interface": {"method": "r²SCAN", "surface_cells_of_wire_and_partner": [7, 4], "angle_between_their_shortest_lattice_vectors_deg": 19.1, "wire_strain_percent": 0, "partner_principal_strains_percent": [2.4, 2.4], "wire_thickness_A": 16.6, "partner_thickness_A": 10.9, "wire_atoms_in_a_full_layer": 21, "wire_atoms_added_at_the_interface": 6, "wires_outer_layers": [{"atoms": 27, "spacing_from_the_partners_first_layer_A": 3.17}], "pairs_across_the_interface": {"Ni-O": {"shortest_A": 3.16}, "Ni-Si": {"shortest_A": 3.82}, "Si-O": {"shortest_A": 1.61, "within_2.12_A": {"pairs_per_nm2": 9.1, "mean_A": 1.64}}, "Si-Si": {"shortest_A": 3.04}}, "a_layer_of_the_wire": "It has 3 planes, over which its values are means. The outermost plane is 1.77 Å from the partner's first layer.", "work_of_separation_J_m2": 5.64, "parted_face": "The faces keep the interface's own arrangement or number of atoms, so they aren't both perfect.", "work_of_adhesion_against_a_perfect_face_J_m2": 4.92, "work_of_parting_one_layer_within_the_wire_J_m2": 2.64, "bonds_that_the_partners_bare_face_formed_A": {"O-O": [1.61, 1.61, 1.61, 1.62]}, "partner": "Every layer of it has distorted, by 0.22 to 0.83 Å.", "found_by": "learned potentials' searches over translations and the number of the wire's formula units, with the lowest forms relaxed in r²SCAN. The orientation and termination were chosen, and the interface was kept sharp.", "antisites": "The clean interface already has Ni on a site of the crystal's Si (4.9 Å from the plane). Sites here are named by their atoms in the clean cell. So a guest or vacancy in such an atom's place is really on the other sublattice, and its binding includes that antisite's removal, while the other element in its place restores the crystal's order."}, "in_the_perfect_crystal": [{"form": "in place of Si", "r²SCAN": {"site_without_the_guest": {"neighbours": "4 Ni at a mean 2.33 Å and 6 Si at a mean 2.69 Å", "Voronoi_volume_A3": 14.0}, "guest_to_neighbours_A": {"Ni": [2.35, 2.35, 2.36, 2.36], "Si": [2.76, 2.77, 2.77, 2.77, 2.77, 2.78]}, "guest_Voronoi_volume_A3": 14.9, "largest_move_of_the_host_A": 0.08, "guest_Bader_charge_e": -0.58}}], "at_the_interface": [{"form": "off its site, 0.7 Å from the plane, with one Si site left empty 2.5 Å away", "such_places_per_nm2": 1.14, "r²SCAN": {"site_without_the_guest": {"neighbours": "3 Ni at a mean 2.36 Å and 4 Si at a mean 2.59 Å", "Voronoi_volume_A3": 17.3}, "guest_off_that_site_A": 2.48, "guest_to_neighbours_A": {"Si": [2.19, 2.2], "Ni": [2.25], "O": [2.87, 2.9, 3.13, 3.33]}, "guest_Voronoi_volume_A3": 20.0, "largest_move_of_the_host_A": 0.78, "guest_Bader_charge_e": -1.25, "segregation_energy_eV": -1.88}}, {"form": "in place of Si, 2.1 Å from the plane (the roomiest site)", "such_places_per_nm2": 1.14, "r²SCAN": {"site_without_the_guest": {"neighbours": "3 Ni at a mean 2.28 Å and 3 Si at a mean 2.64 Å", "Voronoi_volume_A3": 21.5}, "guest_off_that_site_A": 0.39, "guest_to_neighbours_A": {"Ni": [2.26, 2.34, 2.36], "Si": [2.85, 2.93, 2.97, 3.22]}, "guest_Voronoi_volume_A3": 22.6, "largest_move_of_the_host_A": 0.14, "guest_Bader_charge_e": -0.59, "segregation_energy_eV": -1.78}}, {"form": "off its site, 0.7 Å from the plane, with one Si site left empty 2.6 Å away", "such_places_per_nm2": 1.14, "r²SCAN": {"site_without_the_guest": {"neighbours": "4 Ni at a mean 2.34 Å and 4 Si at a mean 2.60 Å", "Voronoi_volume_A3": 15.4}, "guest_off_that_site_A": 2.57, "guest_to_neighbours_A": {"Si": [2.15, 2.4], "Ni": [2.28], "O": [2.71, 3.1, 3.23, 3.26]}, "guest_Voronoi_volume_A3": 20.9, "largest_move_of_the_host_A": 0.27, "guest_Bader_charge_e": -1.15, "segregation_energy_eV": -1.77}}, {"form": "in place of Si, 2.0 Å from the plane", "such_places_per_nm2": 1.14, "r²SCAN": {"site_without_the_guest": {"neighbours": "3 Ni at a mean 2.39 Å, 4 Si at a mean 2.63 Å and 2 O at a mean 3.44 Å", "Voronoi_volume_A3": 18.8}, "guest_off_that_site_A": 0.51, "guest_to_neighbours_A": {"Si": [2.16], "Ni": [2.35, 2.43, 2.91], "O": [2.94, 3.24]}, "guest_Voronoi_volume_A3": 21.0, "largest_move_of_the_host_A": 0.26, "guest_Bader_charge_e": -1.03, "segregation_energy_eV": -1.58}}, {"form": "in place of Si, 2.2 Å from the plane", "such_places_per_nm2": 1.14, "r²SCAN": {"site_without_the_guest": {"neighbours": "3 Ni at a mean 2.33 Å and 4 Si at a mean 2.58 Å", "Voronoi_volume_A3": 17.2}, "guest_off_that_site_A": 0.32, "guest_to_neighbours_A": {"Si": [2.28], "Ni": [2.34, 2.35, 2.4]}, "guest_Voronoi_volume_A3": 17.8, "largest_move_of_the_host_A": 0.15, "guest_Bader_charge_e": -0.85, "segregation_energy_eV": -1.17}}, {"form": "off its site, 0.9 Å from the plane, with one Si site left empty 2.7 Å away", "such_places_per_nm2": 1.14, "r²SCAN": {"site_without_the_guest": {"neighbours": "4 Ni at a mean 2.31 Å and 4 Si at a mean 2.69 Å", "Voronoi_volume_A3": 15.9}, "guest_off_that_site_A": 2.71, "guest_to_neighbours_A": {"Si": [2.14], "Ni": [2.2]}, "guest_Voronoi_volume_A3": 20.2, "largest_move_of_the_host_A": 0.26, "guest_Bader_charge_e": -1.06, "segregation_energy_eV": -1.06}}], "lowest_form": {"segregation_energy_eV": {"r²SCAN": -1.88, "PBEsol": -1.35, "RPBE": -1.61}, "agreement": "The methods agree on the sign. In r²SCAN, PBEsol and RPBE the interface binds the guest. They span 0.53 eV, or 28% of the largest."}, "cohesion": {"method": "The cell is parted between its two materials by 13 Å of vacuum, with a dipole correction, and relaxed. The change in the work of separation is the guest's energy on the faces less that in its lowest form at the interface (Rice and Wang's measure), so a positive one strengthens it and a negative one embrittles it. This is ideal brittle parting, with no plasticity, and it matters only as far as the guest gathers there. r²SCAN relaxed 5 of the potential's forms on the faces. The two materials stay joined at the cell's second interface.", "lab_check": "This sort missed its lab check, of the sign of a guest's effect on adhesion. With the guest in the lowest form that counted on either face, r²SCAN (in some cases r²SCAN+rVV10) had the right sign in 12 of 13 cases where it lowers a measured adhesion, and in 6 of 11 where it raises one (3 of 11 before we found values on oxides' faces unsound, and stopped counting them). With the guest kept on the wire's face those were 9 of 13 and 9 of 11. Most of the measurements are loose, and a bare face can be far more reactive than a real one.", "doubts": ["The bare oxygen-rich face is far more reactive than a real one, and the lowest way of pairing its oxygens wasn't searched for."], "with_the_guest_on_the_face_of_the_wire": {"form": "0.5 Å beyond the outermost plane of the face of NiSi2, with one Si site left empty 2.6 Å away", "r²SCAN": {"site_without_the_guest": {"neighbours": "2 Ni at a mean 2.44 Å and 3 Si at a mean 2.58 Å"}, "guest_off_that_site_A": 2.63, "guest_to_neighbours_A": {"Si": [2.2, 2.34], "Ni": [2.39]}, "largest_move_of_the_host_A": 0.31, "guest_Bader_charge_e": -1.12, "change_in_work_function_eV": -0.34, "segregation_energy_eV": -3.23}, "at_this_coverage": {"r²SCAN": {"J_m2": -0.25, "percent_of_the_clean_work": -4.4}}}, "with_the_guest_on_the_face_of_the_other_material": "No value is given. That parting may be the easier one.", "notes_on_the_results": {"doubts": ["The clean NiSi2 parts more easily within itself, so this isn't where the joint would break, and its own atoms may also gain by staying on the other face."]}}, "structure": {"about": "The lowest form at the interface, relaxed in r²SCAN, in Å, from the guest outwards. The interface is normal to z.", "cell": [[9.52, 3.298, 0.0], [-7.616, 6.596, 0.0], [-0.195, -0.336, 27.53]], "atoms": "S 0.00 0.00 0.00; Si -1.25 -1.48 1.02; Si 1.61 -0.72 -1.30; Ni -0.18 0.59 -2.16; O -0.21 -1.82 2.21; O -2.44 -0.49 1.50; O 2.57 0.94 1.52; Si -0.20 2.87 -1.42; O 0.39 1.45 2.97; Si -0.21 -1.67 -2.93; Si 1.75 2.07 2.36; Si 3.64 0.01 0.70; Si 1.90 1.46 -2.87; Si -2.11 1.60 -2.82; O 1.31 3.35 1.45; Si -1.83 -3.50 -0.04; Ni 3.62 0.45 -1.56; Ni 1.73 -2.77 -2.26; Ni 3.53 -1.84 -0.57; Si -3.11 0.63 2.48; Si 0.90 -2.88 2.71; Si 0.02 4.02 0.68; Si -0.12 -3.92 -1.57; Ni -2.08 -2.89 -2.33; O 1.66 -3.68 1.52; O -2.11 1.07 3.65; O -3.54 1.96 1.67; Si -0.18 0.46 -4.41; Si -0.64 1.44 4.21; O 2.02 -2.01 3.49; Ni -4.03 0.43 -2.25; O -1.22 4.14 1.76; Ni 1.79 3.75 -2.28; Ni -2.17 3.87 -2.22; Si 3.63 -1.54 -3.01; Si -4.04 2.57 -1.49; O 2.64 2.58 3.59; O 4.91 -0.12 1.75; O -0.17 0.29 5.24; O 0.06 -3.91 3.65; Si -4.11 -1.83 -2.90; O -4.39 -0.12 3.12; Si -4.46 3.02 0.82; Ni -0.11 -1.72 -5.27; O -1.30 -2.11 4.98; Ni 3.66 0.47 -4.18; Si 1.75 -2.85 -4.50; Si -2.05 -2.81 -4.53; Ni 1.64 1.58 -5.25; O -0.71 2.85 4.99; Si -1.38 -3.59 4.38; Si 5.65 -0.60 -1.34; Ni -2.05 1.57 -5.23; Si 3.31 -2.09 4.46; Si -3.94 0.44 -4.47; Si -5.89 -0.58 -1.40; Si 1.73 3.75 -4.52; Si -0.80 -0.97 6.02; Si -2.08 3.75 -4.47; Si 1.84 -0.59 -5.92; O 4.69 -1.94 3.63; Si -2.02 -0.62 -5.98; Si 5.72 -1.23 2.61; O 3.23 -0.88 5.51; Si -0.18 2.67 -5.99; Ni 3.65 -1.84 -5.32; Si -5.86 1.58 -2.94; Ni -3.89 -1.70 -5.30; O 4.54 1.40 5.02; Si -5.43 -0.52 4.27; O 3.26 -3.53 5.17; O 0.40 -1.52 6.96; O -2.12 -0.50 6.82; Si -0.15 -3.94 -5.98; Si -0.26 3.86 6.17; Si 3.89 0.44 6.15; Si 3.64 2.53 -5.88; O 2.71 1.24 6.88; Si -3.97 2.61 -5.98; O 6.92 -0.40 3.32; O -5.55 0.67 5.33; Si -0.11 -1.74 -7.55; O 1.01 3.27 6.96; Si 1.76 1.53 -7.53; Si -2.03 1.54 -7.54; Ni -5.87 1.52 -5.26; O 1.26 -4.00 6.86; Si 5.46 -0.59 -5.92; Si -5.05 1.97 6.14; Si 7.44 -1.78 -2.96; O -3.89 1.52 7.17; Si 1.88 2.24 7.82; Si 0.64 -2.87 7.83; Si -2.95 0.41 7.85; Ni 1.78 -0.65 -8.33; Ni -2.03 -0.65 -8.30; Si 3.67 -1.75 -7.57; Si -3.95 -1.77 -7.56; Ni -0.13 2.64 -8.33; O 5.03 -0.05 7.20; O 0.83 1.33 8.65; O -0.83 -3.22 8.39; O -1.89 1.25 8.74; Si -0.13 0.44 -9.08; Ni -0.12 -3.96 -8.29; Ni 7.43 -1.72 -5.27; Ni 3.66 2.61 -8.31; O -3.94 -0.63 8.64; Ni -3.93 2.63 -8.30; O 1.67 -2.72 9.05; Si -0.49 1.21 9.55; Si -5.84 1.50 -7.54; Si 1.78 -2.87 -9.05; Si -2.02 -2.86 -9.05; O 7.86 -1.34 5.54; O 6.12 -2.45 7.18; Si 3.68 0.42 -9.10; Si 5.44 -1.31 8.13; Si -3.94 0.43 -9.06; Si 1.77 3.74 -9.06; O 4.13 -1.89 8.88; Si -2.04 3.72 -9.11; Ni 5.58 -0.67 -8.34; O -0.44 -0.20 10.33; Si -1.72 -3.40 9.73; Si 2.92 -2.18 9.90; Si 7.46 -1.75 -7.55; Si 1.78 -0.67 -10.66; Si -2.01 -0.67 -10.63; Si -5.22 -0.24 9.56; O -0.44 2.43 10.63; O -6.59 -0.20 8.69; O -2.15 -2.05 10.53; Si -0.11 2.61 -10.66; O 2.37 -0.89 10.72; O -4.82 1.20 10.16; O 6.46 -0.85 9.28; Si -0.09 -3.98 -10.62; Ni -0.13 0.42 -11.39; O -0.78 -4.34 10.69; Si 3.69 2.60 -10.66; Si -1.41 -0.91 11.48; Si -3.92 2.61 -10.63; O 4.01 2.02 10.77; Ni 1.80 -2.88 -11.34; Ni -1.97 -2.88 -11.34; Ni -3.93 0.43 -11.34; Ni 3.71 0.38 -11.42; O 3.40 -3.19 11.12; Si 5.62 -0.71 -10.67; Ni 1.80 3.73 -11.37; Ni -2.01 3.66 -11.42; Si -0.08 -1.78 -12.21; Si 1.79 1.52 -12.16; Si 1.68 -0.90 12.24; Si -0.32 2.28 12.27; Si -4.30 1.79 11.62; Si -2.04 1.46 -12.33; Si -3.88 -1.76 -12.09; Si 3.70 -1.85 -12.21; Si -0.32 -4.31 12.27; Si 3.54 2.23 12.34; Ni -2.29 1.00 12.85; Ni -0.19 -2.08 13.06; Ni 1.59 1.21 13.15; Si -5.82 1.52 -12.20; Si 5.49 -1.02 12.48; Ni 3.54 -2.17 13.09; Si -0.31 0.10 13.75; Ni -4.12 -2.19 13.26; Si 3.48 0.03 13.72; Si 1.84 -2.91 -13.74; Si -1.93 -2.87 -13.76; Si 1.62 3.39 13.70; Si -2.22 3.22 13.69; Si -3.93 0.35 -13.76; Si 7.51 -1.78 -12.13; Ni -6.01 1.20 13.09; Ni 7.31 -2.17 13.20"}, "run_times": ["relaxations with the learned potential PET-MAD, which propose the guest's sites, 3 runs (96 to 179 atoms): 71 to 841 s each on 16 vCPUs (AMD EPYC, Intel Xeon).", "r²SCAN relaxation, 11 runs (96 to 179 atoms): 92 to 627 s each on 8 vCPUs (AMD EPYC, Intel Xeon).", "r²SCAN single point, with a search for lower electronic states, in the DFT code, 2 runs (96 atoms): 524 to 572 s each on 8 vCPUs (AMD EPYC).", "PBEsol stresses of the perfect crystal, for its lattice, in the DFT code (3 atoms): 6 s on 16 vCPUs (AMD EPYC).", "PBEsol single point, with a search for lower electronic states, in the DFT code, 2 runs (96 atoms): 288 to 304 s each on 8 vCPUs (AMD EPYC, Intel Xeon).", "RPBE stresses of the perfect crystal, for its lattice, in the DFT code (3 atoms): 6 s on 16 vCPUs (AMD EPYC).", "RPBE single point, with a search for lower electronic states, in the DFT code, 2 runs (96 atoms): 303 to 368 s each on 8 vCPUs (AMD EPYC, Intel Xeon).", "r²SCAN single point, with a search for lower electronic states, in the DFT code, 11 runs (179 atoms): 793 to 3,480 s each on 16 vCPUs (AMD EPYC, Intel Xeon).", "PBEsol single point, with a search for lower electronic states, in the DFT code, 3 runs (179 atoms): 365 to 404 s each on 16 vCPUs (AMD EPYC, Intel Xeon).", "RPBE single point, with a search for lower electronic states, in the DFT code, 3 runs (179 atoms): 394 to 1,114 s each on 16 vCPUs (Intel Xeon).", "r²SCAN relaxation, 9 runs (179 atoms): 239 to 932 s each on 16 vCPUs (AMD EPYC, AMD EPYC 9755, Intel Xeon, Intel Xeon 6975P-C).", "PBEsol single point, with a search for lower electronic states, in the DFT code, 2 runs (179 atoms): 36 to 48 s each on one H100.", "RPBE single point, with a search for lower electronic states, in the DFT code, 2 runs (179 atoms): 33 to 39 s each on one H100."]}